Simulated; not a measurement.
{"formula": "Cs2ZnGe3S8", "space_group": "P2_1/c", "property": "relaxed structure and ground state", "method": {"name": "B3LYP", "program": "dft", "in_general": "The crystal is relaxed with density functional theory in a plane-wave PAW code, using B3LYP, a hybrid functional that was fitted to molecules, with a fifth of exact exchange, with spin. DFT starts from a learned potential's guess (PET-MAD or PET-OMat) where that lies near the starting structure, and from the starting structure too where the guess goes far. A few collinear magnetic orders are tried wherever a moment survives, and the relaxation keeps the starting symmetry unless such an order lowers it. All this is at 0 K, for perfectly ordered crystals, without zero-point energy, spin–orbit coupling, a Hubbard U or long-range dispersion forces. Here r²SCAN relaxes each crystal first and searches its magnetic orders. B3LYP then relaxes it again on a coarser k-mesh, and its energy is corrected to the usual mesh by the change that r²SCAN shows between the two. In HSE06, where we tested it, that leaves an error of about 2 meV per atom in an insulator, and up to 20 in a metal. Where both functionals give a crystal no moments and a gap of over 0.15 eV, and r²SCAN shows that the coarser mesh displaces its structure, that is corrected in the same way."}, "values": {"volume_Å3_per_atom": 32.72, "density_g_per_cm3": 2.92, "formation_energy_eV_per_atom": -0.843, "band_gap_eV": 3.66, "least_direct_gap_eV": 3.66, "magnetic_order": "none"}, "structure": {"cell": {"a": 7.449, "b": 17.447, "c": 16.283, "beta": 120.02}, "sites": [["Cs", "4e", 0.1523, 0.0664, 0.3935], ["Cs", "4e", 0.2633, 0.6526, 0.4641], ["Zn", "4e", 0.205, 0.1434, 0.7323], ["Ge", "4e", 0.3131, 0.6479, 0.7808], ["Ge", "4e", 0.468, 0.021, 0.2078], ["Ge", "4e", 0.4948, 0.6857, 0.2169], ["S", "4e", 0.1636, 0.644, 0.8684], ["S", "4e", 0.1862, 0.5497, 0.6717], ["S", "4e", 0.2001, 0.7452, 0.1856], ["S", "4e", 0.3137, 0.0293, 0.8291], ["S", "4e", 0.3155, 0.2447, 0.3302], ["S", "4e", 0.3417, 0.1353, 0.1335], ["S", "4e", 0.3859, 0.5701, 0.1422], ["S", "4e", 0.3473, 0.1455, 0.6298]], "relaxed_in": "B3LYP", "starting_structure": "a calculated one from the Open Quantum Materials Database", "before_relaxation": {"space_group": "P2_1/c", "cell": {"a": 7.311, "b": 17.079, "c": 14.728, "beta": 116.02}, "sites": [["Cs", "4e", 0.1329, 0.0613, 0.3893], ["Cs", "4e", 0.2206, 0.6509, 0.4546], ["Zn", "4e", 0.2406, 0.1464, 0.743], ["Ge", "4e", 0.2767, 0.6491, 0.7772], ["Ge", "4e", 0.4628, 0.0204, 0.2021], ["Ge", "4e", 0.4766, 0.6847, 0.2061], ["S", "4e", 0.1095, 0.6475, 0.8701], ["S", "4e", 0.1696, 0.5441, 0.6673], ["S", "4e", 0.1764, 0.7418, 0.175], ["S", "4e", 0.3317, 0.0344, 0.8494], ["S", "4e", 0.3411, 0.2457, 0.3546], ["S", "4e", 0.3617, 0.1408, 0.1315], ["S", "4e", 0.3883, 0.5632, 0.1346], ["S", "4e", 0.3928, 0.149, 0.6312]]}}, "notes_on_the_results": {"notes": ["Relaxed Cs₂ZnGe₃S₈: space group P2_1/c, 56 atoms in the primitive cell, 32.72 Å³ per atom, 2.92 g/cm³", "Neighbours: Cs1 has 9 S at 3.64 to 4.26 Å [1 more S at 4.80 Å]. Cs2 has 8 S at 3.71 to 4.26 Å [2 more S at 4.60 to 4.61 Å]. Zn has 4 S (1 at 2.38, 2 at 2.39 and 1 at 2.41 Å) [ZnS₄ tetrahedron]. Ge1, Ge2 and Ge3 have 4 S at 2.17 to 2.30 Å [GeS₄ tetrahedron, angles 95 to 118°]. S1 and S5 have 1 Ge at 2.17 to 2.21 Å, 1 Zn at 2.39 Å (Ge–S–Zn 103 to 110°) and 2 Cs at 3.67 to 3.80 Å. S2, S3 and S6 have 2 Ge at 2.24 to 2.30 Å (85 to 104° apart) and 2 Cs at 3.86 to 4.26 Å. S4 has 1 Ge at 2.18 Å, 1 Zn at 2.41 Å (Ge–S–Zn 102°) and 3 Cs (1 at 3.91, 1 at 3.92 and 1 at 3.98 Å). S7 has 2 Ge at 2.28 and 2.29 Å (85° apart) and 3 Cs (1 at 3.75, 1 at 3.77 and 1 at 4.25 Å). S8 has 1 Ge at 2.20 Å, 1 Zn at 2.38 Å (Ge–S–Zn 108°) and 1 Cs at 3.64 Å. The shortest Ge–Ge distance is 3.08 Å and Zn–Ge 3.57 Å.", "DFT ends in this structure both from the starting structure and from a learned potential's guess. Those two relaxations were in r²SCAN, from whose result B3LYP went on.", "Formation energy: −0.843 eV per atom, from bcc Cs (space group Im-3m), hcp Zn (space group P6_3/mmc), Ge (space group Fd-3m) and orthorhombic S₈ (space group Fddd).", "Magnetism: no moments.", "r²SCAN had relaxed the crystal to 28.80 Å³ per atom.", "Band gap (B3LYP): 3.66 eV, direct, at Γ. On this structure r²SCAN's gap is 2.57 eV, and direct."]}, "run_times": {"this_calculation": ["The learned potential PET-MAD, first guess at the structure, which DFT may not use (56 atoms): 15 s on 4 vCPUs (Intel Xeon).", "r²SCAN single point, 5 runs (56 atoms): from 10 s (4 k-points) to 4.5 min (8 k-points, spin-polarised) on 16 vCPUs, summing to 10 min.", "r²SCAN relaxation, 3 runs (56 atoms): from 14 s (6 k-points, 2 steps) to 55 s (8 k-points, 7 steps) on 16 vCPUs, summing to 1.8 min.", "B3LYP relaxation, 2 runs (56 atoms, 4 k-points): 4.4 min (9 steps) and 4.7 min (2 steps) on 32 vCPUs.", "r²SCAN single point with band energies, 2 runs (56 atoms, 6 k-points): 31 s (bands at 5 k-points) and 49 s (bands at 33 k-points) on 16 vCPUs (AMD EPYC).", "B3LYP single point with band energies (56 atoms, 3 k-points, bands at 1 k-point): 54 s on 32 vCPUs (Intel Xeon).", "Together these used 8.9 vCPU-hours."]}}